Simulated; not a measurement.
{"step": "SiH3SiH2SiH2* → SiH2SiH2* + SiH3*", "face": "hexagonal MoSi₂(10-11)", "about": "Part of a network of reactions for the thermal atomic layer deposition of MoSi2 on itself. The slab was cut from the crystal at rev-vdW-DF2's lattice (a = 4.612, c = 6.600 Å), and is 6.8 Å thick, with its lowest 45% of atoms held and Si outermost. In rev-vdW-DF2 it had the lowest surface energy, by only 0.7%, of 24 endings of 6 low-index faces that aren't polar, each in its smallest cell, at chemical potentials midway between those of the film's equilibria with its two neighbouring solids. In rev-vdW-DF2's tests of this slab with Cl, CO and an adatom, a finer k-mesh than the energies' moved an energy of adsorption by up to 0.02 eV (1.5%), a wider cell (where the site was the same) by 0.02 eV (1.3%), and more held layers by 0.03 eV (2.0%), where the percentages are of those energies' mean size. The solid MoSi2 of a cycle's reactions is the usual form, against which this one's static energy is +0.028 eV an atom in rev-vdW-DF2. The film is taken to be this form of the crystal, though it may grow in another, or be amorphous.", "method": "Plane-wave PAW DFT in our DFT code. rev-vdW-DF2 made the structures and vibrations, from starts that learned potentials proposed, and r²SCAN+rVV10, optB88-vdW and RPBE are single points on those structures. optB88-vdW is close kin to rev-vdW-DF2, so their agreement shows little, and RPBE has no dispersion, so it binds large fragments too weakly. A star marks what is adsorbed. Each fragment is alone in its cell on a clean face, where a film that grows is crowded and rough. Energies are electronic, with no zero-point energy unless they say so. The slab is Mo18Si42, with its lowest 27 atoms held, in a cell of 1.07 nm² by 25 Å, with a dipole correction. Its k-mesh is 2×2 shifted for structures and 3×3 for energies, which are extrapolated from a Gaussian smearing of 0.2 eV. Each energy had a search for lower electronic states. rev-vdW-DF2's also tested for a magnet, and the other methods have spin only where it found one. Wavenumbers are with the slab held still, so by the reduced mass the stretch of a bond to one of its atoms is too low, by up to about half where that atom is much the lighter. Reactants and products are each at their lowest found, and apart, from runs that aren't among those timed here. Atoms count as bonded within 1.22 times the sum of their covalent radii plus 0.1 Å, and hollows of different stacking aren't told apart.", "search": "The learned potential PET-MAD began 18 scans and 40 guesses with the bonds half made, and refined the lowest, which it also tried at 24 other places. Another learned potential climbed from 32 copies of the lowest tops. DFT tried 2 of the lowest paths, and a lower one may exist. Moves between sites and conformers are taken to be faster than the step. One calculator jumped between all these structures, which is the likely cause of any warning on its trajectory's energy.", "known_errors": ["Against 15 barriers of small molecules on Ru, Rh, Ir and NiAl, derived from measurements (three are those of functionals that match molecular beams, one of them RPBE), the mean absolute error was 0.41 eV (46% of the mean size) in rev-vdW-DF2, 0.50 (55%) in r²SCAN+rVV10, 0.35 (39%) in optB88-vdW and 0.16 (18%) in RPBE. On average rev-vdW-DF2 put the 7 from the gas 0.56 eV (77%) too low, the 5 splittings on the surface 0.29 eV (31%) too low and the 3 recombinations 0.28 eV (22%) too high. In rev-vdW-DF2, 29 differences between them of over 0.2 eV (0.87 on average) were 58% off, and 86% had the right sign. So rev-vdW-DF2 missed our pass mark (0.2 eV and 25%, with differences under 50% off and 85% right in sign). RPBE met it. Trends between faces are barely tested. No measured case had a halogen, a precursor or a large ligand, or was on Mo or a silicide.", "A random 162 steps were searched again on PET-MAD alone, about three times as hard and from another seed. In rev-vdW-DF2 its top was over 0.1 eV lower (about 14% of a typical barrier) in 24, and that much higher in 11. Only 10 of the lower ones were converged saddles that lead to the products, and those were at most 0.5 eV lower.", "As a test of the program alone, VASP made r²SCAN+rVV10 single points on the same structures for 1099 steps of smaller fragments without spin. Its barriers differed from our DFT code's by a mean 0.004 eV (0.6% of their mean size), and by at most 0.03."], "outcome": "On the lowest proposed path DFT couldn't converge this step's saddle, so the barrier is only an estimate, which may be too high or too low. The top is no stationary point: DFT relaxed it with its reacting coordinates held where PET-MAD's path was highest, and with springs on any other bond within the adsorbate that was about to part. ", "reaction_energy_eV": {"rev-vdW-DF2": -0.94, "r²SCAN+rVV10": -1.11, "optB88-vdW": -0.76, "RPBE": -0.68, "range": "0.43 eV, 49% of their mean size (0.35 eV without RPBE)", "signs": "agree"}, "in_rev-vdW-DF2": {"apart": {"SiH3SiH2SiH2*": "Si to 1 Si; Si to 1 Mo and 1 Si; H to 1 Mo and 1 Si; H to 1 Si", "SiH2SiH2*": "Si to 1 Mo and 1 Si (×2); H to 1 Mo; H to 1 Si", "SiH3*": "Si to 1 Mo and 1 Si; H to 1 Mo"}, "at_the_top": {"bonds_to_the_slab_Å": {"Si1–Si(s)": [2.35], "Si1–Mo(s)": [2.57], "H2–Mo(s)": [1.79], "Si4–Si(s)": [2.52], "Si7–Si(s)": [2.89]}, "own_bonds_Å": {"Si1–H2": 1.77, "Si1–H3": 1.5, "Si1–Si4": 2.37, "Si4–H5": 1.5, "Si4–H6": 1.52, "Si4–Si7": 2.57, "Si7–H8": 1.49, "Si7–H9": 1.5, "Si7–H10": 1.5}, "bader_charge_e": -0.15, "bader_charges_e": {"Si1": 0.9, "Si4": 1.15, "Si7": 2.01}, "work_function_eV": {"clean": 5.07, "with_it": 4.79}, "d_band_centre_of_the_bonded_atoms_when_clean_eV": -0.1, "largest_move_of_a_slab_atom_Å": 0.71, "wavenumbers_cm-1": "107i 77 92 120 152 171 224 250 253 294 366 388 455 511 534 565 603 666 779 788 867 892 926 1604 1987 2070 2076 2101 2128 2158", "structure_Å": "Si1 0.00 0.00 1.14; H2 0.65 1.55 0.57; H3 -0.19 0.73 2.44; Si4 0.64 -2.20 1.74; H5 2.06 -2.65 1.88; H6 0.10 -2.24 3.15; Si7 -1.14 -4.00 2.14; H8 -2.12 -3.06 2.77; H9 -1.89 -5.04 1.37; H10 -0.30 -4.70 3.16; Mo(s) 0.68 0.99 -1.13; Si(s) -2.08 -0.56 0.20; Si(s) -0.17 -3.16 -0.45"}}, "notes": ["Another path has a saddle in rev-vdW-DF2, at +0.62 eV from this top.", "Past the top further bonds part, to give SiH2SiH* + SiH2* + 2 H*, so the path doesn't end at the equation's products, and any backward rate follows only from detailed balance."], "doubts": ["Some of these results are doubtful; see the notes after them."], "notes_on_the_results": {"doubts": ["SiH3SiH2SiH2* is 0.17 eV higher in rev-vdW-DF2 in the lowest pose found with no bond past the usual limit."]}, "run_times": ["a search for a fragment's poses with the learned potential PET-MAD (70 atoms): 483 s on 16 vCPUs (AMD EPYC).", "a search for a step's saddles with the learned potential PET-MAD (70 atoms): 1,377 s on 16 vCPUs (AMD EPYC).", "rev-vdW-DF2 search for a saddle and its ends in our DFT code, with the learned potential PET-MAD choosing the steps, 2 runs (70 atoms): 700 to 1,749 s each on 16 vCPUs (AMD EPYC, Intel Xeon).", "rev-vdW-DF2 relaxation of a slab in our DFT code (60 atoms): 35 s on 16 vCPUs (Intel Xeon).", "rev-vdW-DF2 single point on a slab in our DFT code, with a search for lower electronic states, 3 runs (60 to 70 atoms): 21 to 224 s each on 16 vCPUs (AMD EPYC, Intel Xeon).", "r²SCAN+rVV10 single point on a slab in our DFT code, with a search for lower electronic states, 2 runs (60 to 70 atoms): 94 to 133 s each on 16 vCPUs (Intel Xeon).", "optB88-vdW single point on a slab in our DFT code, with a search for lower electronic states, 2 runs (60 to 70 atoms): 38 to 43 s each on 16 vCPUs (AMD EPYC, Intel Xeon).", "RPBE single point on a slab in our DFT code, with a search for lower electronic states, 2 runs (60 to 70 atoms): 22 to 33 s each on 16 vCPUs (AMD EPYC, Intel Xeon).", "searches for saddles and their ends with a learned potential, and not DFT (70 atoms): 21 s on one shared H100.", "rev-vdW-DF2 force constants of an adsorbate by finite differences in our DFT code, 2 runs (70 atoms): 286 to 880 s each on 16 vCPUs (AMD EPYC, Intel Xeon)."]}